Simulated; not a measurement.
{"formula": "RbCuZrTe2S", "space_group": "Cmcm", "property": "plasma frequency and Fermi velocity", "method": {"name": "r²SCAN+rVV10", "program": "The DFT code and BoltzTraP2 26.3.1", "known_error": "In our tests on 28 metals, its plasma frequencies missed the measured ones by 13% in the median and were mostly too high, most of all in the magnets Fe and FeSn, at 1.7 and 2.6 times the measured."}, "notes": ["BoltzTraP2 interpolated the bands from 2085 irreducible k-points. The sums over the Fermi surface are at 300 K, without spin–orbit coupling. The plasma frequency is Drude's, unscreened. All electrons are taken to have one mean free path λ, which isn't calculated. Correlations that make electrons heavier are left out.", "The remaining notes are on the crystal's structure and ground state.", "r²SCAN+rVV10 puts Cu's and Ag's filled d levels too high, so such a compound's gap is typically 0.6 to 1.1 eV too narrow, and can close."], "caution": "Some of these results are doubtful; see the notes after them.", "structure": {"cell": {"a": 3.998, "b": 15.78, "c": 10.221}, "sites": [["Rb", "4c", 0, 0.2745, 0.25], ["Cu", "4c", 0, 0.5275, 0.25], ["Zr", "4a", 0, 0, 0], ["Te", "8f", 0, 0.3709, 0.5526], ["S", "4c", 0, 0.9516, 0.25]], "relaxed_in": "r²SCAN+rVV10", "starting_structure": "a calculated one from the Open Quantum Materials Database"}, "values": {"plasma_frequency_eV": 0.34, "rms_fermi_velocity_1e5_m_per_s": 2.82, "resistivity_times_mean_free_path_1e-16_ohm_m2": null, "lowest_plasma_frequency_eV": 0.1, "highest_plasma_frequency_eV": 0.57, "resistivity_times_mean_free_path_along_best_axis_1e-16_ohm_m2": 518, "resistivity_times_mean_free_path_along_worst_axis_1e-16_ohm_m2": null}, "ground_state": {"method": "r²SCAN+rVV10", "program": "dft", "energy_above_hull_meV_per_atom": 19, "magnetic_order": "none"}, "notes_on_the_results": {"notes": ["The plasma frequency is 0.57 eV along a, 0.12 along c and 0.10 along b, with a root mean square of 0.34. On their own k-mesh, these sums have 0.015 states per eV and atom at the Fermi level.", "The resistivity times λ is 518 × 10⁻¹⁶ Ω m² along a, 6100 along c and 7400 along b, with a harmonic mean of 1300. A product of over 999 isn't given as a value, since it is only rough, and the k-mesh's noise can make it far too low.", "A plasma frequency under 0.2 eV may be mostly the k-mesh's noise.", "In this method it has few carriers, whose number rests on a slight overlap of the bands, so these figures are only rough."]}, "run_times": {"this_property": ["r²SCAN+rVV10 single point with band energies, 10 runs (12 atoms, 144 k-points): from 20 s (bands at 64 k-points) to 59 s (bands at 1,042 k-points) on 16 vCPUs, summing to 6.2 min.", "BoltzTraP2, band interpolation and Boltzmann transport, 5 runs (12 atoms, 5 bands): from 2 s (64 irreducible k-points) to 22 s (2,085 irreducible k-points) on 4 vCPUs (AMD EPYC), summing to 32 s.", "Together these used 1.7 vCPU-hours."]}}